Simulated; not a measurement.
{"material": "amorphous SiO₂/largely crystalline HfO₂ with an oxide layer of 50% Ge and 50% Tl", "family": "dipole layers between amorphous silica and largely crystalline hafnia", "design": {"dopant": "Tl", "codopant": "Ge", "share": 50}, "added_cations_1e14_per_cm2": {"Ge": 3.63, "Tl": 3.63}, "method": "Learned potentials made this structure. NEP89 quenched the two films, and PET-MAD relaxed them, and then, with every mass set to 25 u, melted the middle of the stack at 5000 K, held it at 3200 K for 4.5 ps, cooled it to 1400 K in 9 ps and then to 100 K, and relaxed it. r²SCAN at 500 eV (PAW, Γ point, dipole correction) then relaxed it for up to 12 steps, towards 0.12 eV/Å. Atoms tagged 0 stayed where the potentials put them, and those tagged 2 moved as one body. The undoped stacks' and crystalline oxides' values were calculated beforehand in the DFT code, with the same PAW files. A threshold shift is the vacuum step of a blank, which is the same stack with a layer of HfO₂, less this stack's.", "check_against_measurements": "This method missed its check: for six elements, differences between mean shifts were 0.32 V off, where 0.25 was allowed and predicting no change gives 0.44. That supports a large change's direction, and not its size. The other quantities are unchecked. No measured shift was compared for Ge. No measured shift was compared for Tl.", "limits": "There is no silicon channel, gate metal or fixed charge, and the layer was put at the interface by hand. The potentials have no explicit long-range electrostatics. PET-MAD's energies favour large dipoles more than r²SCAN's do, so it probably exaggerates differences between layers. The slab's free faces can set its gap. The melt's height is fixed by an assumed volume for each oxide, which the added thickness mostly repeats.", "note": "This is one small glass. Its step scatters from glass to glass by 0.6 to 1.2 V, depending on the layer, so only the mean of many is a prediction. A state's shares are as the DFT code divides it among the atoms, and another division would give other shares.", "zero_of_the_shifts": "The blank only adds HfO₂ to HfO₂, which should shift nothing, yet its vacuum step lies 0.26 ± 0.05 V from that of the stack with no layer, for an unknown cause. So the zero of these shifts is unsure by about that much, and those from the blank were mostly more negative than the measured ones.", "threshold_shift_of_all_cells_V": {"mean": -0.809, "standard_error": 0.084, "cells": 128, "mean_from_the_stack_with_no_layer": -0.544}, "r2SCAN": {"vacuum_step_hafnia_less_silica_eV": -0.535, "slab_gap_eV": 3.371, "highest_filled_state_shares": {"O": 0.63, "Si": 0.02, "Hf": 0.02, "Tl": 0.33, "Ge": 0.0}, "lowest_empty_state_shares": {"O": 0.37, "Si": 0.02, "Hf": 0.07, "Tl": 0.52, "Ge": 0.04}, "threshold_shift_V": -1.142, "largest_force_left_eV_per_angstrom": 0.053, "dopants": {"Ge": {"effective_coordination_number": 4.41, "oxygen_bond_angstrom": 1.796, "share_of_its_oxygens_on_Si": 0.19, "share_of_its_oxygens_on_Hf": 0.69}, "Tl": {"effective_coordination_number": 3.38, "oxygen_bond_angstrom": 2.631, "share_of_its_oxygens_on_Si": 0.25, "share_of_its_oxygens_on_Hf": 0.58}}, "Si_O_Si_bridges": 46, "oxygens_on_one_Si": 4, "O_O_bonds": 0}, "structure_from_the_learned_potentials": {"cell_angstrom": [10.5, 10.5, 29.0], "elements": "O O O O Si O O Si Si Si O O Si O O O O Si Si O O O O O Si Si O Si O O O O O Si Si Si O Si Si Si Si O O O O O O Si O O O O O O O O O O Si Si Si O O Si O O Si O O O Si O O O Hf O O Hf O O O Hf O O Hf O Hf Hf O O O O Hf Hf Hf O O O Hf Hf O O O O O O O Hf Hf Hf Hf O O Hf Hf O O O O Hf O O Hf Hf O Hf O Hf O O O Hf O O O O O O Hf O O O O O Tl Ge Ge O O O O O O Ge Ge Tl O Tl O O Tl O", "tags": "010010111110011101101110100110101000000001110010011010100001000001101110212112121222212221121112211222222211111112221111121121121212121222221211111111111111111111", "positions_angstrom": [[6.782, 2.084, 7.403], [0.73, 7.535, 12.694], [2.41, 1.189, 8.201], [6.141, 0.869, 5.164], [1.364, 6.152, 12.078], [6.708, 7.78, 6.432], [5.413, 7.4, 12.053], [0.12, 0.884, 11.419], [10.271, 5.916, 9.565], [6.644, 8.5, 11.939], [2.683, 3.152, 12.122], [4.824, 8.987, 5.284], [7.979, 6.825, 6.85], [5.063, 2.066, 11.874], [4.668, 6.103, 9.877], [10.168, 7.574, 9.938], [10.348, 5.186, 8.085], [2.556, 0.308, 9.571], [8.533, 7.399, 9.77], [9.706, 1.882, 7.806], [1.55, 0.838, 10.699], [7.656, 8.409, 13.122], [8.676, 5.754, 10.066], [5.014, 4.557, 7.6], [5.327, 0.716, 10.991], [10.426, 5.354, 6.47], [1.465, 5.712, 6.018], [1.273, 3.28, 12.911], [2.205, 9.287, 9.18], [2.702, 5.34, 8.296], [0.917, 5.518, 10.626], [10.083, 3.88, 5.913], [1.356, 2.657, 14.378], [9.359, 0.531, 8.64], [7.016, 2.098, 5.79], [4.957, 0.007, 5.892], [5.346, 5.989, 5.342], [6.513, 0.741, 8.26], [1.21, 9.049, 7.924], [5.143, 7.518, 5.952], [9.977, 2.309, 6.259], [7.38, 8.224, 10.482], [10.436, 10.115, 12.443], [0.122, 2.362, 12.15], [9.336, 6.486, 5.975], [7.905, 10.429, 8.279], [3.972, 0.255, 10.286], [2.366, 6.455, 7.169], [0.948, 1.643, 5.924], [5.946, 10.006, 11.849], [6.272, 1.182, 9.779], [7.331, 5.355, 7.039], [1.539, 9.617, 14.492], [8.602, 1.874, 5.45], [4.014, 3.587, 9.89], [1.222, 7.476, 7.714], [6.362, 3.542, 5.39], [3.753, 7.246, 6.815], [2.174, 0.802, 6.604], [4.49, 6.217, 11.502], [5.979, 4.816, 6.32], [10.334, 9.829, 8.199], [5.356, 10.391, 7.489], [4.13, 4.898, 8.917], [1.809, 9.721, 6.576], [2.949, 6.46, 11.956], [4.153, 3.373, 11.51], [3.577, 0.885, 5.784], [9.483, 0.834, 10.25], [4.867, 4.723, 12.092], [0.379, 8.922, 13.482], [8.545, 7.534, 8.17], [7.634, 5.524, 22.01], [2.534, 4.154, 19.687], [2.382, 6.643, 22.306], [2.377, 6.859, 20.122], [4.673, 4.083, 17.855], [9.384, 1.391, 22.308], [9.661, 9.461, 19.371], [7.632, 8.05, 21.818], [7.55, 4.445, 18.248], [4.132, 4.059, 23.407], [4.124, 2.803, 21.823], [5.883, 8.015, 23.769], [2.382, 1.394, 22.308], [4.169, 9.615, 17.998], [5.884, 6.642, 22.301], [4.132, 9.308, 23.404], [2.385, 5.209, 23.836], [2.364, 4.336, 16.49], [4.04, 1.626, 18.303], [0.63, 8.049, 21.82], [7.747, 8.454, 19.654], [2.41, 0.381, 18.423], [4.185, 3.021, 19.745], [5.886, 5.207, 23.83], [0.631, 2.8, 21.825], [5.857, 9.322, 19.852], [5.726, 0.37, 18.468], [5.884, 1.392, 22.306], [9.384, 2.764, 23.778], [2.38, 8.016, 23.776], [5.883, 10.456, 23.833], [2.384, 10.458, 23.834], [4.132, 0.277, 22.014], [7.632, 2.8, 21.822], [0.653, 6.739, 18.126], [9.411, 5.549, 18.423], [7.722, 3.048, 19.753], [0.563, 2.893, 19.741], [4.09, 8.172, 19.626], [4.108, 6.65, 18.183], [7.649, 10.195, 18.342], [0.633, 9.305, 23.405], [7.634, 9.304, 23.403], [9.384, 10.454, 23.835], [2.386, 1.668, 20.184], [4.078, 2.614, 15.246], [5.794, 6.882, 20.205], [8.203, 3.407, 16.317], [0.534, 1.24, 18.533], [7.634, 0.275, 22.016], [2.265, 5.428, 18.178], [5.928, 5.66, 18.641], [9.382, 8.013, 23.773], [0.731, 8.13, 19.621], [8.551, 2.49, 14.658], [7.635, 4.058, 23.403], [5.988, 1.628, 20.063], [9.382, 5.207, 23.832], [9.347, 4.2, 20.065], [0.634, 4.056, 23.409], [2.15, 1.14, 16.445], [5.882, 2.767, 23.774], [9.26, 1.576, 20.211], [0.634, 0.273, 22.015], [0.635, 5.522, 22.016], [2.382, 2.767, 23.78], [9.385, 6.641, 22.303], [4.124, 8.052, 21.82], [6.244, 1.765, 16.896], [4.132, 5.526, 22.015], [0.507, 4.243, 18.283], [9.419, 7.004, 20.119], [7.643, 0.206, 14.843], [0.448, 9.618, 16.006], [9.332, 0.539, 18.392], [1.357, 9.224, 17.437], [5.867, 4.203, 20.082], [6.422, 4.228, 15.746], [7.562, 7.026, 18.262], [0.957, 4.883, 13.031], [9.619, 0.09, 16.59], [5.241, 3.151, 16.436], [2.376, 2.75, 15.78], [3.952, 10.176, 15.18], [9.915, 8.635, 14.802], [7.669, 7.083, 15.15], [2.357, 9.386, 19.838], [9.237, 5.07, 16.447], [7.964, 3.58, 12.669], [8.61, 2.19, 17.973]]}, "structure_after_r2SCAN": {"cell_angstrom": [10.5, 10.5, 29.0], "elements": "O O O O Si O O Si Si Si O O Si O O O O Si Si O O O O O Si Si O Si O O O O O Si Si Si O Si Si Si Si O O O O O O Si O O O O O O O O O O Si Si Si O O Si O O Si O O O Si O O O Hf O O Hf O O O Hf O O Hf O Hf Hf O O O O Hf Hf Hf O O O Hf Hf O O O O O O O Hf Hf Hf Hf O O Hf Hf O O O O Hf O O Hf Hf O Hf O Hf O O O Hf O O O O O O Hf O O O O O Tl Ge Ge O O O O O O Ge Ge Tl O Tl O O Tl O", "tags": "010010111110011101101110100110101000000001110010011010100001000001101110212112121222212221121112211222222211111112221111121121121212121222221211111111111111111111", "positions_angstrom": [[6.782, 2.084, 7.403], [0.753, 7.508, 12.571], [2.41, 1.189, 8.201], [6.141, 0.869, 5.164], [1.391, 6.107, 12.039], [6.708, 7.78, 6.432], [5.424, 7.397, 12.035], [0.122, 0.88, 11.399], [10.272, 5.897, 9.569], [6.662, 8.487, 11.922], [2.697, 3.156, 12.082], [4.824, 8.987, 5.284], [7.979, 6.825, 6.85], [5.069, 2.055, 11.866], [4.688, 6.102, 9.859], [10.172, 7.553, 9.928], [10.348, 5.186, 8.085], [2.566, 0.299, 9.567], [8.537, 7.381, 9.768], [9.706, 1.882, 7.806], [1.553, 0.816, 10.685], [7.701, 8.376, 13.075], [8.675, 5.74, 10.06], [5.014, 4.557, 7.6], [5.333, 0.705, 10.991], [10.426, 5.354, 6.47], [1.465, 5.712, 6.018], [1.288, 3.259, 12.875], [2.223, 9.28, 9.164], [2.702, 5.34, 8.296], [0.929, 5.468, 10.593], [10.083, 3.88, 5.913], [1.416, 2.592, 14.315], [9.359, 0.531, 8.64], [7.016, 2.098, 5.79], [4.957, 0.007, 5.892], [5.346, 5.989, 5.342], [6.513, 0.741, 8.26], [1.21, 9.049, 7.924], [5.143, 7.518, 5.952], [9.977, 2.309, 6.259], [7.379, 8.219, 10.455], [10.42, 10.092, 12.389], [0.137, 2.365, 12.1], [9.336, 6.486, 5.975], [7.905, 10.429, 8.279], [3.979, 0.239, 10.288], [2.366, 6.455, 7.169], [0.948, 1.643, 5.924], [5.963, 9.996, 11.838], [6.266, 1.179, 9.774], [7.331, 5.355, 7.039], [1.628, 9.58, 14.319], [8.602, 1.874, 5.45], [4.028, 3.58, 9.875], [1.222, 7.476, 7.714], [6.362, 3.542, 5.39], [3.753, 7.246, 6.815], [2.174, 0.802, 6.604], [4.518, 6.204, 11.485], [5.979, 4.816, 6.32], [10.334, 9.829, 8.199], [5.356, 10.391, 7.489], [4.13, 4.898, 8.917], [1.809, 9.721, 6.576], [2.972, 6.416, 11.92], [4.172, 3.368, 11.496], [3.577, 0.885, 5.784], [9.476, 0.843, 10.24], [4.902, 4.712, 12.07], [0.43, 8.881, 13.378], [8.545, 7.534, 8.17], [7.834, 5.376, 21.806], [2.73, 4.008, 19.49], [2.583, 6.495, 22.103], [2.565, 6.709, 19.908], [4.881, 3.949, 17.66], [9.585, 1.243, 22.104], [9.849, 9.319, 19.193], [7.832, 7.902, 21.614], [7.739, 4.32, 18.05], [4.333, 3.911, 23.203], [4.324, 2.655, 21.62], [6.083, 7.868, 23.566], [2.582, 1.246, 22.104], [4.368, 9.477, 17.8], [6.085, 6.494, 22.098], [4.332, 9.16, 23.201], [2.586, 5.061, 23.633], [2.581, 4.245, 16.316], [4.246, 1.49, 18.098], [0.83, 7.901, 21.617], [7.928, 8.307, 19.456], [2.617, 0.249, 18.24], [4.391, 2.884, 19.548], [6.086, 5.06, 23.626], [0.831, 2.652, 21.622], [6.041, 9.204, 19.662], [5.925, 0.236, 18.267], [6.084, 1.244, 22.103], [9.584, 2.616, 23.574], [2.58, 7.868, 23.572], [6.083, 10.308, 23.629], [2.584, 10.31, 23.63], [4.332, 0.129, 21.81], [7.832, 2.652, 21.618], [0.84, 6.617, 17.925], [9.617, 5.402, 18.225], [7.909, 2.925, 19.56], [0.785, 2.774, 19.544], [4.29, 8.048, 19.426], [4.31, 6.518, 18.0], [7.844, 10.07, 18.168], [0.833, 9.157, 23.201], [7.834, 9.156, 23.199], [9.584, 10.306, 23.631], [2.607, 1.529, 19.985], [4.231, 2.509, 15.047], [6.025, 6.766, 19.996], [8.37, 3.252, 16.131], [0.739, 1.106, 18.378], [7.834, 0.127, 21.812], [2.459, 5.33, 18.02], [6.128, 5.531, 18.443], [9.582, 7.865, 23.569], [0.918, 7.999, 19.431], [8.693, 2.349, 14.464], [7.835, 3.91, 23.199], [6.184, 1.5, 19.855], [9.582, 5.059, 23.628], [9.55, 4.055, 19.86], [0.834, 3.908, 23.206], [2.334, 1.035, 16.281], [6.082, 2.619, 23.571], [9.439, 1.425, 20.009], [0.834, 0.125, 21.811], [0.835, 5.374, 21.812], [2.582, 2.619, 23.576], [9.585, 6.493, 22.099], [4.325, 7.904, 21.616], [6.446, 1.682, 16.708], [4.332, 5.378, 21.811], [0.714, 4.115, 18.08], [9.601, 6.853, 19.911], [7.78, 0.055, 14.763], [0.61, 9.54, 15.869], [9.522, 0.429, 18.254], [1.544, 9.097, 17.26], [6.057, 4.086, 19.895], [6.604, 4.104, 15.504], [7.746, 6.915, 18.028], [0.971, 4.861, 13.011], [9.809, 0.027, 16.449], [5.418, 3.042, 16.224], [2.544, 2.654, 15.635], [4.097, 10.103, 14.917], [10.037, 8.532, 14.723], [7.826, 6.873, 15.08], [2.553, 9.242, 19.644], [9.416, 4.914, 16.24], [7.946, 3.549, 12.604], [8.799, 2.072, 17.796]]}, "run_times": ["melt and quench of 2 cells with the learned potential PET-MAD, 64 runs (162 atoms): 2,270 to 5,699 s each on 4 vCPUs (AMD EPYC, Intel Xeon).", "r²SCAN relaxation, 128 runs (162 atoms): 89 to 699 s each on 16 vCPUs (AMD EPYC, Intel Xeon).", "HSE06 single point, 4 runs (162 atoms): 408 to 1,136 s each on 16 vCPUs (AMD EPYC, Intel Xeon)."]}